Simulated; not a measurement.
{"formula": "NiVSbO6", "space_group": "P-31c", "property": "band gap", "method": {"name": "HSE06, without phonons or spin–orbit coupling, but for the values that name the coupling", "program": "dft", "known_error": "In our tests on 44 magnetic insulators of 3d metals, HSE06 missed the measured gap, mostly an edge of absorption, by 0.7 eV on average, and was usually too wide."}, "notes": ["Whether the gap is direct is judged in the zone of the magnetic cell, which is twice as large as the crystal's primitive cell and folds its bands.", "Excitations within a partly filled d shell can absorb light far below this gap.", "That is with the moments along c, and is only an estimate, since a magnet's band edges may be other states in the two methods.", "The remaining notes are on the crystal's structure and ground state.", "r²SCAN+U can choose the wrong magnetic order, or give one to a crystal that really has none."], "structure": {"cell": {"a": 5.021, "c": 8.791}, "sites": [["Ni", "2b", 0, 0, 0], ["V", "2c", "1/3", "2/3", 0.25], ["Sb", "2d", "2/3", "1/3", 0.25], ["O", "12i", 0.015, 0.3604, 0.1319]], "relaxed_in": "r²SCAN+U (U = 2.4 eV on Ni and 1 eV on V)", "starting_structure": "a calculated one from the Alexandria database"}, "values": {"band_gap_eV": 2.54, "gap_type": "direct", "least_direct_gap_eV": 2.54, "band_gap_with_spin_orbit_eV": 2.54, "sizes_of_the_largest_moments_within_atomic_spheres_μB": {"Ni": 1.75}}, "ground_state": {"method": "r²SCAN+U", "program": "dft", "energy_above_hull_meV_per_atom": 144, "band_gap_eV": 1.62, "band_gap_with_spin_orbit_eV": 1.62, "magnetic_order": "antiferromagnetic"}, "notes_on_the_results": {"notes": ["Spin–orbit coupling doesn't change the gap in r²SCAN+U on this structure, and so is taken not to change HSE06's."]}, "run_times": {"this_property": ["HSE06 single point with band energies (36 atoms, 16 k-points, bands at 4 k-points, spin-polarised): 92 s on 16 vCPUs (AMD EPYC)."]}}